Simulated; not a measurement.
{"title": "Cl• breaking the last Ge–Ge back bond of (*Ge)GeCl₃, on Ge(100)-(2×1), with one Cl on each dimer atom (after 2 Cl₂)", "sort": "a radical's attack on the last back bond", "process": "chemical etching, by neutral molecules or atoms in a vacuum, with no ions, light or solvent", "equation": "(*Ge)GeCl₃ + Cl(g) → *Ge• + GeCl₄(g)", "notation": "A star marks an atom that is bound to the rest of the solid, a dot a dangling bond, and (g) one molecule or atom in the gas.", "surface": "Ge(100)-(2×1), with one Cl on each dimer atom. The surface had already been through (*Ge)₂(*GeCl)GeCl + Cl₂(g) → (*Ge)₂GeCl₂ + *GeCl₂. Then came (*Ge)₂GeCl₂ + Cl₂(g) → (*Ge)GeCl₃ + *GeCl. Each earlier step gave the lowest such product that a search found, whatever its barrier.", "molecules": ["Cl, chlorine atom"], "series": [{"series": "A radical breaks one of a surface atom's bonds (the surface: Ge(100)-(2×1), with one Cl on each dimer atom; the site: 1; the bond: to *Ge (a back bond); the atom's end groups: Cl₃; the atom's bonds to the solid: 1; the atom that the radical attacks: the reacting one; the earlier steps: 2 × Cl₂)", "what_changes": "the etchant", "here": "Cl"}, {"series": "A radical breaks one of a surface atom's bonds (the etchant: Cl; the atom's end groups: Cl₃; the atom's bonds to the solid: 1; the atom that the radical attacks: the reacting one; the earlier steps: 2 × Cl₂; the kind of bond: one to the solid)", "what_changes": "the surface and its site", "here": "Ge(100)-(2×1), with one Cl on each dimer atom; site 1; (*Ge)GeCl₃; bond to *Ge (a back bond)"}, {"series": "A radical breaks one of a surface atom's bonds (the etchant: Cl; the surface: Ge(100)-(2×1), with one Cl on each dimer atom; the site: 1; the atom's end groups at first: Cl; the atom that the radical attacks: the reacting one; the kind of bond: one to the solid; the earlier steps' gas: Cl₂)", "what_changes": "the number of earlier steps on that atom, and where an atom has unlike bonds the one that breaks", "here": "2, (*Ge)GeCl₃, bond to *Ge (a back bond)"}, {"series": "A radical breaks one of a surface atom's bonds (the etchant: X; the surface: Ge(100)-(2×1), with one X on each dimer atom; the site: 1; the bond: to *Ge (a back bond); the atom's end groups: X₃; the atom's bonds to the solid: 1; the atom that the radical attacks: the reacting one; the earlier steps: 2 × X₂)", "what_changes": "the halogen X", "here": "Cl"}], "method": {"slab": "The slab was cut from the bulk crystal, with 7 atomic layers and an H-capped back. The lowest 2 layers and their H are held. For this record DFT relaxed all but the 32 held atoms of the slab's 84 (Ge₅₆H₁₆Cl₁₂), in a periodic cell of 11.31 by 11.31 Å at 90° (1.28 nm²) that is 30 Å high.", "dft": "Plane-wave PAW DFT, with a cutoff of 510 eV (around which the plane waves fade out), a 2×2 mesh of k-points shifted from Γ by 0.5 and 0.5 of a step, Gaussian smearing of 0.01 eV and a dipole correction. Each gas is one molecule in a box, at the same cutoff. Structures were converged on r²SCAN+rVV10's own forces, to 0.03 eV/Å unless a doubt says otherwise, by our optimiser, in which a learned potential only chooses the next point. Each energy is then a single point with a search for lower electronic states, magnetic ones included. The values in HSE06-D3(BJ), rev-vdW-DF2 and RPBE are such single points on r²SCAN+rVV10's structures, and not those methods' own minima or saddles. RPBE has no dispersion term, so can put a state that dispersion binds, as it does a large adsorbed molecule, far too high. The values on a finer k-mesh are single points on the same structures.", "search": "Paths were searched with the potential PET-MAD (PET-MAD-S 1.6, learned from r²SCAN without spin), with D3(BJ) added. From 1 choice of reacting atoms it relaxed 95 poses with the bonds half made, tried to climb from 1 of them to saddles, and drove the bonds from 10 other starts, and found 6 paths, repeats included. 2 of the lowest paths were then tried in DFT. The record gives one that runs downhill from the gas if there is one, and otherwise the lowest, preferring those without side reactions. Each saddle has a negative curvature in DFT, and was followed down on both sides. A lower path, or another reaction altogether, may exist. Any barrier between the gas and the path's start wasn't searched for in DFT. Beside those counts, a second search from 21 new starts, with another learned potential, offered DFT one further path. The path that is given came from it. Paths that begin after some other reaction were refused. The lowest product was also sought by a second search, from new starts. In a further try DFT led the etchant to the bond along 5 open lines, which PET-MAD had helped to choose. On a line, one of the etchant's atoms was held near points 0.2 Å apart while the rest relaxed roughly, and was then let go. Saddles were sought freely from the humps of any line that ended as asked. Of 5 starts, 5 gave the step's new bonds with no other change, and none took the etchant to another atom or bond. That gave no sound path that is over 0.1 eV lower.", "clusters": "A value “on a cluster” is the slab's in HSE06-D3(BJ), plus the named method's less HSE06-D3(BJ)'s on H9Cl4Ge5, which is cut from each structure around the reacting atoms, with H on its 9 cut bonds. A gas is its own cluster. Those runs are the DFT code's, all-electron and scalar-relativistic, with the functionals in x2c-TZVPPall with added diffuse functions, and with no counterpoise correction. Whatever the cluster leaves out, such as most of a molecule's binding by dispersion, stays the hybrid's. As a test of the cut, the change from r²SCAN+rVV10 to HSE06-D3(BJ) in the barrier differs by 0.05 eV between cluster and slab, or 15% of that value.", "zero_point_terms": "They are harmonic, from the vibrations of 9 atoms at and around the reacting bonds, with all the others held.", "warnings": "The optimiser's points go through the program's interface for dynamics, which can warn of a trajectory's energy whenever the search jumps to an unrelated structure. A real change of electronic state at a given structure shows against its single point, and is then listed as a doubt."}, "known_errors": ["For five abstractions of H from silanes and germane by H or Br atoms in the gas, whose measured activation energies are 0.03 to 0.22 eV, r²SCAN+rVV10 and HSE06-D3(BJ) gave no barrier, and CCSD(T) on r²SCAN+rVV10's paths was 67% too low, so all missed our mark. The highest step of one atom's removal didn't predict the measured activation energies of eight whole etches of Si and SiO₂, and missed our mark. Three of those, all by halogens or their atoms, had a stage for which no path to a stable product was found, and the other five were off by 0.8 eV on average (about 80%).", "In a random 44 steps with a whole barrier, a harder search from another seed moved that by a mean 0.04 eV (3%), and lowered no highest saddle by over 0.05 eV, but in two it found only a barrier 0.3 or 0.5 eV (5 or 48%) higher. Of eight with a partial or stray path, it lowered one by 1.05 eV (75% of those barriers' mean). Of 11 with no barrier, it gave a saddle in one. ", "Energies are electronic ones, extrapolated to no smearing, with no zero-point, thermal or entropy terms and no spin–orbit coupling. They hold for this slab and coverage, and the slab's size wasn't varied for this case.", "A surface that earlier steps prepared may not be in its lowest form. ", "The earlier steps leave the group in a pit, where its neighbours' new atoms can press on it, and its leaving relieves that strain. ", "A radical's barrier depends on the side from which it comes, and even a harder search can miss the best side. "], "doubts": ["Semilocal DFT spreads an unpaired electron too widely, which usually lowers a radical's barriers, and can remove them.", "Spin–orbit coupling is left out. It lowers a free halogen atom more than a bound one, so energies from the gas are too low, slightly for Cl and most for I.", "Some of these results are doubtful; see the notes after them."], "reacting_bonds": {"mechanism_searched": "The radical binds to the reacting Ge atom, and the bond parts. An attack on the bond's other atom is another step.", "site_and_mechanism": "directly", "bonds_to_form": ["Ge49–Cl85"], "bonds_to_break": ["Ge49–Ge42"]}, "outcome": "One saddle was found on the path.", "values": [{"quantity": "barrier", "definition": "The energy of the saddle less that of the path's start.", "eV": {"r²SCAN+rVV10": 0.31, "HSE06-D3(BJ)": 0.42, "rev-vdW-DF2": 0.21, "RPBE": 0.39, "ωB97M-V on a cluster": 0.51, "r²SCAN+rVV10 on a finer k-mesh": 0.31}, "agreement": "The slab's 3 methods with dispersion span 0.21 eV, or 68% of r²SCAN+rVV10's value.", "zero_point_term_to_add_eV": {"r²SCAN+rVV10": -0.01}}, {"quantity": "saddle's energy from the gas", "definition": "The energy of the saddle less that of the reactants apart. It's negative where the saddle lies below the gas's level.", "eV": {"r²SCAN+rVV10": -0.02, "HSE06-D3(BJ)": 0.16, "rev-vdW-DF2": -0.23, "RPBE": 0.28, "ωB97M-V on a cluster": 0.27, "r²SCAN+rVV10 on a finer k-mesh": -0.02}, "agreement": "The slab's 3 methods with dispersion disagree on the sign, and span 0.39 eV.", "zero_point_term_to_add_eV": {"r²SCAN+rVV10": 0.01}}, {"quantity": "reverse barrier", "definition": "The energy of the saddle less that of the path's end.", "eV": {"r²SCAN+rVV10": 3.5, "HSE06-D3(BJ)": 3.63, "rev-vdW-DF2": 3.22, "RPBE": 4.81, "ωB97M-V on a cluster": null, "r²SCAN+rVV10 on a finer k-mesh": 3.5}, "agreement": "The slab's 3 methods with dispersion span 0.41 eV, or 12% of r²SCAN+rVV10's value.", "zero_point_term_to_add_eV": {"r²SCAN+rVV10": -0.02}}, {"quantity": "largest rise", "definition": "Each method's own largest rise from one state to a later one, between the reactants and the products, among the states that it calculated. In r²SCAN+rVV10 it's from the path's end to the products apart.", "eV": {"r²SCAN+rVV10": 0.34, "HSE06-D3(BJ)": 0.43, "rev-vdW-DF2": 0.32, "RPBE": 0.39, "ωB97M-V on a cluster": null, "r²SCAN+rVV10 on a finer k-mesh": 0.34}, "agreement": "The slab's 3 methods with dispersion span 0.11 eV, or 32% of r²SCAN+rVV10's value.", "zero_point_term_to_add_eV": {"r²SCAN+rVV10": -0.01}}, {"quantity": "adsorption energy", "definition": "The energy of the path's start less that of the reactants apart. It's negative where the gas binds, before it reacts. Only places near the reacting sites were searched.", "eV": {"r²SCAN+rVV10": -0.33, "HSE06-D3(BJ)": -0.26, "rev-vdW-DF2": -0.44, "RPBE": -0.11, "ωB97M-V on a cluster": -0.24, "r²SCAN+rVV10 on a finer k-mesh": -0.33}, "agreement": "The slab's 3 methods with dispersion agree on the sign, and span 0.18 eV, or 55% of r²SCAN+rVV10's value. RPBE, without dispersion, has the same sign as r²SCAN+rVV10.", "zero_point_term_to_add_eV": {"r²SCAN+rVV10": 0.01}}, {"quantity": "reaction energy", "definition": "The energy of the products apart less that of the reactants apart. It's negative where the step releases energy. The surface after was relaxed from this path's end, and may not be in its lowest form.", "eV": {"r²SCAN+rVV10": -3.18, "HSE06-D3(BJ)": -3.04, "rev-vdW-DF2": -3.14, "RPBE": -4.74, "ωB97M-V on a cluster": null, "r²SCAN+rVV10 on a finer k-mesh": -3.18}, "agreement": "The slab's 3 methods with dispersion agree on the sign, and span 0.14 eV, or 4% of r²SCAN+rVV10's value. RPBE, without dispersion, has the same sign as r²SCAN+rVV10.", "zero_point_term_to_add_eV": {"r²SCAN+rVV10": 0.02}}, {"quantity": "reaction energy before anything leaves", "definition": "The energy of the path's end less that of the reactants apart.", "eV": {"r²SCAN+rVV10": -3.52, "HSE06-D3(BJ)": -3.47, "rev-vdW-DF2": -3.45, "RPBE": -4.53, "ωB97M-V on a cluster": null, "r²SCAN+rVV10 on a finer k-mesh": -3.52}, "agreement": "The slab's 3 methods with dispersion agree on the sign, and span 0.07 eV, or 2% of r²SCAN+rVV10's value. RPBE, without dispersion, has the same sign as r²SCAN+rVV10.", "zero_point_term_to_add_eV": {"r²SCAN+rVV10": 0.03}}, {"quantity": "desorption energy of what leaves", "definition": "The energy of the products apart less that of the path's end. It includes the surface's relaxation afterwards, and no barrier to it was searched for.", "eV": {"r²SCAN+rVV10": 0.34, "HSE06-D3(BJ)": 0.43, "rev-vdW-DF2": 0.32, "RPBE": -0.21, "ωB97M-V on a cluster": null, "r²SCAN+rVV10 on a finer k-mesh": 0.34}, "agreement": "The slab's 3 methods with dispersion agree on the sign, and span 0.11 eV, or 32% of r²SCAN+rVV10's value. RPBE, without dispersion, has the opposite sign to r²SCAN+rVV10.", "zero_point_term_to_add_eV": {"r²SCAN+rVV10": -0.01}}], "rate_constants": {"about": "log₁₀ of rates in s⁻¹ over one saddle at one site, by harmonic transition-state theory. Each takes its method's energies, and r²SCAN+rVV10's quantum vibrations of the atoms that the zero-point terms cover, with those under 50 cm⁻¹ raised to that. The spread is that of the methods with dispersion. It isn't the whole error, since tunnelling, other paths, anharmonic motion and the other atoms' entropy are left out. None is given where a barrier is too low for the theory, or from a molecule that the method binds by under 3kT. They haven't been checked against measurements, and aren't rates of growth or etching.", "tables": [{"of": "From the gas over the saddle. It's for a free site and an ideal gas at 1 Torr, and holds while adsorbed molecules mostly desorb again. None is given where they would mostly fill the site.", "rates": [{"celsius": 25, "log10_per_second": {"r²SCAN+rVV10": 4.2, "HSE06-D3(BJ)": 1.2, "rev-vdW-DF2": null, "RPBE": -0.9, "ωB97M-V on a cluster": -0.7}}, {"celsius": 250, "log10_per_second": {"r²SCAN+rVV10": 4.2, "HSE06-D3(BJ)": 2.4, "rev-vdW-DF2": null, "RPBE": 1.3, "ωB97M-V on a cluster": 1.4}}, {"celsius": 600, "log10_per_second": {"r²SCAN+rVV10": 4.2, "HSE06-D3(BJ)": 3.2, "rev-vdW-DF2": null, "RPBE": 2.5, "ωB97M-V on a cluster": 2.5}}]}, {"of": "From the path's start over the saddle. The molecule can desorb instead, so this doesn't rank gases by how readily they react.", "rates": [{"celsius": 25, "log10_per_second": {"r²SCAN+rVV10": 7.0, "HSE06-D3(BJ)": 5.1, "rev-vdW-DF2": 8.7, "RPBE": 5.6, "ωB97M-V on a cluster": 3.6}, "spread_in_decades": 5.1}, {"celsius": 250, "log10_per_second": {"r²SCAN+rVV10": 9.2, "HSE06-D3(BJ)": 8.2, "rev-vdW-DF2": 10.2, "RPBE": null, "ωB97M-V on a cluster": 7.3}, "spread_in_decades": 2.9}, {"celsius": 600, "log10_per_second": {"r²SCAN+rVV10": 10.4, "HSE06-D3(BJ)": 9.8, "rev-vdW-DF2": 11.0, "RPBE": null, "ωB97M-V on a cluster": 9.3}, "spread_in_decades": 1.7}]}, {"of": "Backwards from the path's end over the saddle. The molecule can desorb instead, so this doesn't rank gases by how readily they react.", "rates": [{"celsius": 25, "log10_per_second": {"r²SCAN+rVV10": -46.9, "HSE06-D3(BJ)": -49.1, "rev-vdW-DF2": -42.2, "RPBE": null}, "spread_in_decades": 6.9}, {"celsius": 250, "log10_per_second": {"r²SCAN+rVV10": -21.5, "HSE06-D3(BJ)": -22.8, "rev-vdW-DF2": -18.9, "RPBE": null}, "spread_in_decades": 3.9}, {"celsius": 600, "log10_per_second": {"r²SCAN+rVV10": -8.1, "HSE06-D3(BJ)": -8.8, "rev-vdW-DF2": -6.5, "RPBE": null}, "spread_in_decades": 2.3}]}]}, "notes": ["A separate search over sites and conformers found no product of this equation alone that lies more than 0.05 eV below this path's.", "ωB97M-V on a cluster gave no energy for the path's end and the surface after the step. A closed shell or a doublet on the cluster can't stand for the slab's spin."], "states": {"about": "All of these are r²SCAN+rVV10's, unless a key names another method. An atom's number is its place in the cell, and a bonded neighbour is any atom within about 1.3 times the sum of the covalent radii, which at a saddle can be a mere contact. Energies count from the surface before the step, with any arriving gas far away. An imaginary wavenumber is from DFT's curvature along a direction that the optimiser's model gave, so its size is a lower limit. Bader's charges are left out where their basins were doubtful, and on a slab with covalent bonds between like atoms, where their signs can mislead. Löwdin's are on another scale, and are too positive by the electrons that their orbitals miss, as their mean shows. Atoms' moments are Hirshfeld's. A slab's gap and edges are those of the whole thin slab at its k-points, surface states and underside included, so they aren't the material's own. Those points omit Γ, so they can overstate even the slab's gap, and serve only to compare states. Where a molecule has no bound empty level, its LUMO is a state of its box. The dipole is the whole cell's, and is positive where its positive end is on top.", "in_order": [{"state": "the surface before the step", "is": "a minimum", "lengths_Å": {"Ge49–Ge42": 2.56}, "bonded_neighbours_Å": {"Ge42": "Ge50 2.49, Ge37 2.52, Ge34 2.54, Ge49 2.56", "Ge49": "Cl83 2.16, Cl73 2.19, Cl81 2.19, Ge42 2.56"}, "loewdin_charges_e": {"Ge42": 0.05, "Ge49": 0.73, "mean of all atoms": 0.03}, "gap_eV": {"r²SCAN+rVV10": 1.32, "HSE06-D3(BJ)": 1.73}, "band_edges_from_the_vacuum_eV": {"r²SCAN+rVV10": {"highest_filled": -6.62, "lowest_empty": -5.3}, "HSE06-D3(BJ)": {"highest_filled": -6.87, "lowest_empty": -5.14}}, "dipole_e_Å": -1.26}, {"state": "the arriving gas", "is": "an atom of Cl", "bonded_neighbours_Å": {"Cl85": "none"}, "loewdin_charges_e": {"Cl85": 0.01, "mean of all atoms": 0.01}, "moments_muB": {"molecule": 1.0, "Cl85": 1.0}}, {"state": "the path's start", "is": "a minimum", "energy_eV": -0.33, "lengths_Å": {"Ge49–Cl85": 4.29, "Ge49–Ge42": 2.56}, "bonded_neighbours_Å": {"Ge42": "Ge50 2.48, Ge37 2.51, Ge34 2.54, Ge49 2.56", "Ge49": "Cl83 2.15, Cl73 2.18, Cl81 2.18, Ge42 2.56", "Cl85": "none"}, "loewdin_charges_e": {"Ge42": 0.05, "Ge49": 0.74, "Cl85": -0.18, "mean of all atoms": 0.03}, "moments_muB": {"cell": 1.0, "Cl85": 0.75, "Cl74": 0.15}, "gap_eV": {"r²SCAN+rVV10": 0.7, "HSE06-D3(BJ)": 1.25}, "dipole_e_Å": -1.53}, {"state": "the saddle", "is": "a saddle", "energy_eV": -0.02, "lengths_Å": {"Ge49–Cl85": 2.92, "Ge49–Ge42": 2.63}, "angles_deg": {"Ge42–Ge49–Cl85": 131}, "imaginary_wavenumber_per_cm": 155, "bonded_neighbours_Å": {"Ge42": "Ge50 2.49, Ge37 2.52, Ge34 2.55, Ge49 2.63", "Ge49": "Cl83 2.13, Cl81 2.21, Cl73 2.22, Ge42 2.63", "Cl85": "none"}, "loewdin_charges_e": {"Ge42": 0.05, "Ge49": 0.78, "Cl85": -0.22, "mean of all atoms": 0.03}, "moments_muB": {"cell": 1.0, "Cl85": 0.58, "Cl74": 0.15}, "gap_eV": {"r²SCAN+rVV10": 0.16, "HSE06-D3(BJ)": 0.47}, "dipole_e_Å": -1.44}, {"state": "the path's end", "is": "a minimum", "energy_eV": -3.52, "lengths_Å": {"Ge49–Cl85": 2.11, "Ge49–Ge42": 6.47}, "bonded_neighbours_Å": {"Ge42": "Ge37 2.45, Ge50 2.45, Ge34 2.46", "Ge49": "Cl81 2.11, Cl85 2.11, Cl83 2.12, Cl73 2.12", "Cl85": "Ge49 2.11"}, "loewdin_charges_e": {"Ge42": 0.05, "Ge49": 1.04, "Cl85": -0.19, "mean of all atoms": 0.03}, "moments_muB": {"cell": -1.0, "Ge42": -0.45}, "gap_eV": {"r²SCAN+rVV10": 0.72, "HSE06-D3(BJ)": 1.04}, "dipole_e_Å": -1.12}, {"state": "the surface after the step", "is": "a minimum", "bonded_neighbours_Å": {"Ge42": "Ge37 2.44, Ge50 2.45, Ge34 2.46"}, "loewdin_charges_e": {"Ge42": 0.05, "mean of all atoms": 0.03}, "moments_muB": {"cell": -1.0, "Ge42": -0.44}, "gap_eV": {"r²SCAN+rVV10": 0.72, "HSE06-D3(BJ)": 1.04}, "band_edges_from_the_vacuum_eV": {"r²SCAN+rVV10": {"highest_filled": -6.16, "lowest_empty": -5.44}, "HSE06-D3(BJ)": {"highest_filled": -6.36, "lowest_empty": -5.33}}, "dipole_e_Å": -1.13}, {"state": "the leaving gas", "is": "a molecule of GeCl₄", "lengths_Å": {"Ge49–Cl85": 2.11}, "bonded_neighbours_Å": {"Ge49": "Cl85 2.11, Cl73 2.11, Cl81 2.11, Cl83 2.12", "Cl85": "Ge49 2.11"}, "loewdin_charges_e": {"Ge49": 1.06, "Cl85": -0.19, "mean of all atoms": 0.06}, "homo_lumo_gap_eV": {"r²SCAN+rVV10": 5.29, "HSE06-D3(BJ)": 6.33}}]}, "structures": {"about": "Positions in Å of the reacting groups and the atoms that hold them, with the vacuum along +z. The minima and saddles are r²SCAN+rVV10's. The slab is periodic in its plane, so two bonded atoms may be printed a cell apart.", "the path's start": "Ge34 5.71 8.43 12.84; Ge37 8.44 5.67 12.64; Ge42 7.21 7.04 14.34; Ge49 6.52 6.56 16.76; Ge50 9.26 8.04 15.31; Cl73 6.07 8.69 16.91; Cl81 8.46 6.08 17.65; Cl83 5.23 5.81 18.31; Cl85 8.33 9.16 19.65", "the saddle": "Ge34 5.72 8.42 12.86; Ge37 8.44 5.67 12.65; Ge42 7.21 7.02 14.39; Ge49 6.68 6.70 16.95; Ge50 9.30 8.03 15.28; Cl73 5.93 8.77 16.64; Cl81 8.60 5.76 17.49; Cl83 5.28 5.86 18.32; Cl85 7.57 8.18 19.30", "the path's end": "Ge34 5.70 8.46 12.69; Ge37 8.47 5.65 12.50; Ge42 7.10 6.97 14.05; Ge49 6.51 5.00 20.19; Ge50 8.99 7.90 15.30; Cl73 5.42 6.28 18.89; Cl81 8.58 5.29 19.86; Cl83 5.99 2.99 19.79; Cl85 6.04 5.47 22.19"}, "notes_on_the_results": {"doubts": ["The layer is crowded, with a Cl of the reacting atom 3.14 Å from another atom's, and the energies include that strain or its relief."]}, "run_times": ["search for the lowest product with the learned potential PET-MAD and D3(BJ), 3 runs (82 to 85 atoms): 88 to 235 s each on 16 vCPUs (AMD EPYC).", "r²SCAN+rVV10 relaxation, with the learned potential PET-MAD choosing the steps, 11 runs (80 to 85 atoms): 44 to 1,639 s each on 16 vCPUs (AMD EPYC, Intel Xeon).", "r²SCAN+rVV10 single point, with a search for lower electronic states, 14 runs (80 to 85 atoms): 86 to 422 s each on 16 vCPUs (AMD EPYC, Intel Xeon).", "r²SCAN+rVV10 relaxation of a molecule in the DFT code, with the learned potential PET-MAD choosing the steps, 4 runs (1 to 5 atoms): 10 to 75 s each on 8 vCPUs (AMD EPYC, Intel Xeon).", "r²SCAN+rVV10 single point of a molecule in the DFT code, with a search for lower electronic states, 6 runs (1 to 5 atoms): 13 to 216 s each on 8 vCPUs (AMD EPYC, Intel Xeon).", "relaxations with the learned potential PET-MAD and D3(BJ) (84 atoms): 212 s on 8 vCPUs (AMD EPYC).", "search for the step's paths with the learned potential PET-MAD and D3(BJ) (85 atoms): 515 s on 16 vCPUs (AMD EPYC).", "starts for a second search with the learned potential PET-MAD and D3(BJ) (85 atoms): 218 s on 8 vCPUs (AMD EPYC).", "searches for saddles and their ends with a learned potential, and not DFT (85 atoms): 38 s on one shared H100.", "single points on a second search's paths with the learned potential PET-MAD and D3(BJ) (85 atoms): 57 s on 4 vCPUs (AMD EPYC).", "r²SCAN+rVV10 search for saddles and their ends in the DFT code, with the learned potential PET-MAD choosing the steps (85 atoms): 3,749 s on 16 vCPUs (AMD EPYC).", "first guesses at the step's saddles with the learned potential PET-MAD and D3(BJ) (85 atoms): 111 s on 16 vCPUs (Intel Xeon).", "relaxations with a learned potential, and not DFT (80 atoms): 7 s on one shared H100.", "checks of the proposed structures with the learned potential PET-MAD and D3(BJ) (85 atoms): 40 s on 8 vCPUs (Intel Xeon).", "rev-vdW-DF2 single point of a molecule in the DFT code, with a search for lower electronic states, 2 runs (1 to 5 atoms): 12 to 102 s each on 8 vCPUs (AMD EPYC).", "RPBE single point of a molecule in the DFT code, with a search for lower electronic states, 2 runs (1 to 5 atoms): 7 to 35 s each on 8 vCPUs (AMD EPYC).", "HSE06-D3(BJ) single point of a molecule in the DFT code, with a search for lower electronic states, 2 runs (1 to 5 atoms): 16 to 33 s each on 8 vCPUs (AMD EPYC).", "rev-vdW-DF2 single point, with a search for lower electronic states (84 atoms): 145 s on 16 vCPUs (AMD EPYC).", "RPBE single point, with a search for lower electronic states (84 atoms): 67 s on 16 vCPUs (AMD EPYC).", "HSE06-D3(BJ) single point, with a search for lower electronic states (84 atoms): 22 s on one H200.", "r²SCAN+rVV10 single point, with a search for lower electronic states (84 atoms): 198 s on 32 vCPUs (Intel Xeon).", "rev-vdW-DF2 single points on 4 structures in the DFT code, with a search for lower electronic states (85 atoms): 765 s on 16 vCPUs (AMD EPYC).", "RPBE single points on 4 structures in the DFT code, with a search for lower electronic states (85 atoms): 599 s on 16 vCPUs (AMD EPYC).", "HSE06-D3(BJ) single points on 4 structures in the DFT code, with a search for lower electronic states (85 atoms): 92 s on one H200.", "r²SCAN+rVV10 single points on 4 structures in the DFT code, with a search for lower electronic states (85 atoms): 1,326 s on 60 vCPUs (AMD EPYC).", "r²SCAN+rVV10 force constants by finite differences in the DFT code, 5 runs (80 to 85 atoms): 616 to 2,477 s each on 16 vCPUs (AMD EPYC, Intel Xeon).", "r²SCAN+rVV10 force constants by finite differences in the DFT code, 2 runs (1 to 5 atoms): 77 to 80 s each on 8 vCPUs (AMD EPYC).", "search for open lines to the bond with the learned potential PET-MAD and D3(BJ) (85 atoms): 799 s on 16 vCPUs (AMD EPYC).", "r²SCAN+rVV10 search for a direct attack in the DFT code, with the learned potential PET-MAD choosing the steps, 5 runs (85 atoms): 3,971 to 13,684 s each on 16 vCPUs (AMD EPYC, Intel Xeon).", "single points of a molecule or a capped cluster in HSE06-D3(BJ), ωB97M-V, r²SCAN+rVV10, in a triple-zeta basis, in the DFT code, 5 runs (1 to 18 atoms): 4 to 296 s each on 8 vCPUs (AMD EPYC)."]}